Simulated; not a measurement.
{"formula": "Cs2PbZnO4", "space_group": "I-4", "property": "orbital make-up of the electronic states", "method": {"name": "r²SCAN, with Löwdin's projections of the states", "program": "our DFT code", "known_error": "In our tests on 61 crystals, our DFT code and VASP agreed within 0.05 eV on a centre and 1 point on a share nine times in ten, but another choice of orbitals often changes a share by 10 to 60% of itself, and typically moves a centre by 0.1 eV, or by 0.3 for an early metal's d and 0.7 for a metal's p."}, "notes": ["Our DFT code projects the states on free atoms' orbitals, made orthogonal by Löwdin's method, and our own script averages over energy, so counts and shares are approximate.", "A shell's centre is the mean energy of the middle 80% of its filled states, over all its element's atoms, and its marks are the means around their 10% and 90% points. Its count includes its share of the bonds, so a formally empty shell has one too.", "What a shell has below the lowest energy that is counted, as in the 2s bands of N, O and F, is left out, so its count can be short.", "In our tests against measurement (in arXiv:1505.05245 and arXiv:2007.11150), r²SCAN put the d states of Zn and Cd 1.6 to 3.2 eV too high.", "Energies are from the valence-band top, and states are counted down to −12 eV, or −17 for Cs 5p, Pb 6s and Zn 3d. A shell may have gaps between its marks, so its centre is a mean and needn't be a level. Weight in a distant band can pull a mark far out, and the centre too.", "The shares of the highest filled and the lowest empty state are means over any states that are degenerate with them. Those within 0.3 eV can differ, since a flatter band nearby can outweigh that state.", "The rest of the states lies in shells that aren't named, such as most elements' outer s, or in no orbital, as between the atoms. At the lowest empty state it is so large that the named shells are a poor description. Most metals' empty p shells aren't projected on, so their neighbours' counts and shares take in part of that weight.", "The empty d shell of Cs isn't projected on, so the other atoms' shares take in part of that weight.", "These states are calculated without spin–orbit coupling, which would split Cs 5p and Pb 6p.", "The remaining notes are on the crystal's structure and ground state.", "The gap of an oxide of Zn, Cd, In or tetravalent Sn in r²SCAN is often half the real one."], "values": {"filled_shells": {"Cs 5p": {"electrons_per_atom": 5.9, "centre_eV": -7.31, "lower_mark_eV": -7.9, "upper_mark_eV": -6.4}, "Pb 6s": {"electrons_per_atom": 1.0, "centre_eV": -6.81, "lower_mark_eV": -7.6, "upper_mark_eV": -4.0}, "Pb 6p": {"electrons_per_atom": 1.0, "centre_eV": -2.81, "lower_mark_eV": -6.0, "upper_mark_eV": -1.2}, "Zn 3d": {"electrons_per_atom": 9.9, "centre_eV": -4.34, "lower_mark_eV": -4.8, "upper_mark_eV": -2.0}, "O 2p": {"electrons_per_atom": 5.1, "centre_eV": -1.59, "lower_mark_eV": -4.8, "upper_mark_eV": -0.5}}, "shares_within_0.3_eV_of_the_valence_band_top_percent": {"O 2p": 84, "Zn 3d": 11, "the rest": 4}, "shares_within_0.3_eV_of_the_conduction_band_bottom_percent": {"O 2p": 44, "Pb 6s": 17, "the rest": 39}, "shares_of_the_highest_filled_state_percent": {"O 2p": 84, "Zn 3d": 13, "the rest": 3}, "shares_of_the_lowest_empty_state_percent": {"O 2p": 41, "Pb 6s": 15, "the rest": 44}}, "structure": {"cell": {"a": 6.303, "c": 8.139}, "sites": [["Cs", "2a", 0, 0, 0], ["Cs", "2c", 0, 0.5, 0.25], ["Pb", "2b", 0, 0, 0.5], ["Zn", "2d", 0, 0.5, 0.75], ["O", "8g", 0.1202, 0.255, 0.6336]], "relaxed_in": "r²SCAN", "starting_structure": "a calculated one from the Alexandria database"}, "ground_state": {"method": "r²SCAN", "program": "our DFT code", "energy_above_hull_meV_per_atom": 48, "magnetic_order": "none"}, "notes_on_the_results": {"notes": ["The highest energy at which Cs 5p holds most of the states is −6.43 eV, and the next band begins 1.50 eV above that."]}, "run_times": {"this_property": ["Our DFT code, r²SCAN single point with density of states (8 atoms, 6×6×6 k-mesh, 13×13×13 k-mesh for the density of states): 36 s on 16 vCPUs (Intel Xeon)."]}}